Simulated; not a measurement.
{"material": "amorphous Sc₀.₇Er₀.₃O₁.₅ on GaN", "family": "amorphous insulators on GaN and silicon carbide", "design": {"channel": "GaN", "host": "Sc", "guest": "Er", "share": 0.3, "nitrogen": 0}, "what": "one periodic stack of amorphous Sc₀.₇Er₀.₃O₁.₅ and GaN(0001), with two interfaces", "formula": "Er13Ga120Sc31H18N120O75", "method": "Quenched from the melt with the learned potential PET-MAD, and partly relaxed in r²SCAN (our DFT code) with the channel's inner planes held. The barriers use this stack's line-up, HSE06 edges for the channel, and dielectric-dependent PBE0 edges for the vibrating glass. The channel is two mirrored halves, whose backs are capped with hydrogen and face each other across a gap.", "check_against_measurements": {"summary": "Barriers for holes were compared with 18 photoemission values from three groups, mostly of simple oxides on GaN. A change of insulator within one group's values was 0.63 eV off, against 1.03 eV for predicting no change, but among the metal oxides alone it was hardly better than predicting no change. Barriers for electrons failed the same check (1.6 eV off, no better than no change), and oxynitrides, the interface's own dipole and the other properties are unchecked.", "properties": {"barrier for holes": {"bar": "missed, with an error in a change of 0.63 eV, where 0.5 was allowed and predicting no change gives 1.03", "least_change_taken_as_resolved": "0.65 eV"}}, "failed": {"barrier for electrons": "an error in a change of 1.63 eV, against a bar of 0.50 and 1.60 for predicting no change"}}, "known_limit": "Against 12 measured cases on GaN and SiC, ten of this method's conduction edges were within about 0.8 eV, as often high as low. MgO's was about 3 eV too low, and that of an oxide of Al and Ti 1.5 eV too high. So a change in the barrier for electrons between insulators was no better than predicting none. Where our DFT code holds a lanthanide's 4f shell in the core, it uses pslibrary's PAW files with an added f projector. That projector was set by agreement with VASP, so a repeat in VASP isn't wholly independent.", "caveats": ["The learned potential treated Er as Y. DFT has Er with its 4f shell in the core, so the edges leave out any 4f levels.", "By our own rule, a cell is partly crystallised if its cations' strongest Bragg peak is over half a perfect crystal's. Glassy ones have 0.15 to 0.4 of it, and some lie between.", "The hybrid's gaps of these glasses can miss those of real films by about 2 eV either way. Silica's is 9.9 eV against a measured 8.9 (Afanas'ev and Stesmans, 2000), and MgO's barriers on GaN are 2.3 eV for holes and 0.1 for electrons, against a measured 1.2 and 2.8 (Supardan and colleagues, 2019)."], "quench_ps": 14.1, "partly_crystallised": false, "strongest_bragg_peak_of_the_cations": 0.225, "barriers_ev": {"electrons": 1.222, "holes": 1.486}, "r2scan_gap_at_one_k_point_ev": 2.424, "largest_force_left_ev_angstrom": 0.032, "structure_from_learned_potential": {"lattice_angstrom": [[9.567, 5.524, 0.0], [-9.567, 5.524, 0.0], [0.0, 0.0, 45.087]], "sites_fractional": [["Ga", 0.006, 0.5001, 0.6211], ["Ga", 0.1658, 0.8289, 0.6217], ["Ga", 0.0027, 0.9978, 0.6218], ["Ga", 0.1704, 0.3297, 0.6238], ["Ga", 0.3375, 0.6633, 0.624], ["Ga", 0.3346, 0.16, 0.6236], ["Ga", 0.5057, 0.4955, 0.6229], ["Ga", 0.6698, 0.8309, 0.6198], ["Ga", 0.5022, 0.9958, 0.6225], ["Ga", 0.6654, 0.3254, 0.6216], ["Ga", 0.8348, 0.6621, 0.6222], ["Ga", 0.8411, 0.1682, 0.6225], ["N", 0.1736, 0.6662, 0.6078], ["N", 0.3358, 0.995, 0.6083], ["N", 0.17, 0.1651, 0.6084], ["N", 0.3372, 0.4964, 0.6095], ["N", 0.5007, 0.8302, 0.608], ["N", 0.4992, 0.3268, 0.608], ["N", 0.6691, 0.6622, 0.6076], ["N", 0.8372, 0.0008, 0.6077], ["N", 0.6694, 0.1607, 0.6084], ["N", 0.8344, 0.4946, 0.6083], ["N", 0.9996, 0.8293, 0.6078], ["N", 0.0072, 0.3334, 0.6079], ["Ga", 0.1683, 0.667, 0.5647], ["Ga", 0.3339, 0.9997, 0.565], ["Ga", 0.1674, 0.167, 0.5651], ["Ga", 0.3336, 0.4995, 0.5656], ["Ga", 0.4993, 0.8328, 0.5647], ["Ga", 0.4993, 0.3322, 0.5649], ["Ga", 0.6668, 0.6654, 0.5645], ["Ga", 0.8342, 0.0007, 0.5646], ["Ga", 0.667, 0.1655, 0.5649], ["Ga", 0.8334, 0.4993, 0.5648], ["Ga", 0.9998, 0.8328, 0.5646], ["Ga", 0.0013, 0.3333, 0.5647], ["N", 0.0, 0.5, 0.5505], ["N", 0.1667, 0.8333, 0.5505], ["N", 0.0, 0.0, 0.5505], ["N", 0.1667, 0.3333, 0.5505], ["N", 0.3333, 0.6667, 0.5505], ["N", 0.3333, 0.1667, 0.5505], ["N", 0.5, 0.5, 0.5505], ["N", 0.6667, 0.8333, 0.5505], ["N", 0.5, 0.0, 0.5505], ["N", 0.6667, 0.3333, 0.5505], ["N", 0.8333, 0.6667, 0.5505], ["N", 0.8333, 0.1667, 0.5505], ["Ga", 0.0, 0.5, 0.5071], ["Ga", 0.1667, 0.8333, 0.5071], ["Ga", 0.0, 0.0, 0.5071], ["Ga", 0.1667, 0.3333, 0.5071], ["Ga", 0.3333, 0.6667, 0.5071], ["Ga", 0.3333, 0.1667, 0.5071], ["Ga", 0.5, 0.5, 0.5071], ["Ga", 0.6667, 0.8333, 0.5071], ["Ga", 0.5, 0.0, 0.5071], ["Ga", 0.6667, 0.3333, 0.5071], ["Ga", 0.8333, 0.6667, 0.5071], ["Ga", 0.8333, 0.1667, 0.5071], ["N", 0.1667, 0.6667, 0.4929], ["N", 0.3333, 1.0, 0.4929], ["N", 0.1667, 0.1667, 0.4929], ["N", 0.3333, 0.5, 0.4929], ["N", 0.5, 0.8333, 0.4929], ["N", 0.5, 0.3333, 0.4929], ["N", 0.6667, 0.6667, 0.4929], ["N", 0.8333, 1.0, 0.4929], ["N", 0.6667, 0.1667, 0.4929], ["N", 0.8333, 0.5, 0.4929], ["N", 0.0, 0.8333, 0.4929], ["N", 1.0, 0.3333, 0.4929], ["Ga", 0.1667, 0.6667, 0.4495], ["Ga", 0.3333, 1.0, 0.4495], ["Ga", 0.1667, 0.1667, 0.4495], ["Ga", 0.3333, 0.5, 0.4495], ["Ga", 0.5, 0.8333, 0.4495], ["Ga", 0.5, 0.3333, 0.4495], ["Ga", 0.6667, 0.6667, 0.4495], ["Ga", 0.8333, 1.0, 0.4495], ["Ga", 0.6667, 0.1667, 0.4495], ["Ga", 0.8333, 0.5, 0.4495], ["Ga", 0.0, 0.8333, 0.4495], ["Ga", 1.0, 0.3333, 0.4495], ["N", 0.0, 0.5, 0.4353], ["N", 0.1667, 0.8333, 0.4353], ["N", 0.0, 0.0, 0.4353], ["N", 0.1667, 0.3333, 0.4353], ["N", 0.3333, 0.6667, 0.4353], ["N", 0.3333, 0.1667, 0.4353], ["N", 0.5, 0.5, 0.4353], ["N", 0.6667, 0.8333, 0.4353], ["N", 0.5, 0.0, 0.4353], ["N", 0.6667, 0.3333, 0.4353], ["N", 0.8333, 0.6667, 0.4353], ["N", 0.8333, 0.1667, 0.4353], ["Ga", 0.0, 0.5, 0.3919], ["Ga", 0.1667, 0.8333, 0.3919], ["Ga", 0.0, 0.0, 0.3919], ["Ga", 0.1667, 0.3333, 0.3919], ["Ga", 0.3333, 0.6667, 0.3919], ["Ga", 0.3333, 0.1667, 0.3919], ["Ga", 0.5, 0.5, 0.3919], ["Ga", 0.6667, 0.8333, 0.3919], ["Ga", 0.5, 0.0, 0.3919], ["Ga", 0.6667, 0.3333, 0.3919], ["Ga", 0.8333, 0.6667, 0.3919], ["Ga", 0.8333, 0.1667, 0.3919], ["N", 0.1667, 0.6667, 0.3777], ["N", 0.3333, 1.0, 0.3777], ["N", 0.1667, 0.1667, 0.3777], ["N", 0.3333, 0.5, 0.3777], ["N", 0.5, 0.8333, 0.3777], ["N", 0.5, 0.3333, 0.3777], ["N", 0.6667, 0.6667, 0.3777], ["N", 0.8333, 1.0, 0.3777], ["N", 0.6667, 0.1667, 0.3777], ["N", 0.8333, 0.5, 0.3777], ["N", 0.0, 0.8333, 0.3777], ["N", 1.0, 0.3333, 0.3777], ["H", 0.3333, 1.0, 0.3551], ["H", 0.1667, 0.1667, 0.3551], ["H", 0.3333, 0.5, 0.3551], ["H", 0.5, 0.8333, 0.3551], ["H", 0.6667, 0.6667, 0.3551], ["H", 0.6667, 0.1667, 0.3551], ["H", 0.8333, 0.5, 0.3551], ["H", 0.0, 0.8333, 0.3551], ["H", 1.0, 0.3333, 0.3551], ["Ga", 0.0066, 0.5047, 0.9991], ["Ga", 0.1676, 0.8335, 0.0003], ["Ga", 0.0036, 0.0007, 0.9997], ["Ga", 0.1752, 0.3389, 0.9982], ["Ga", 0.3382, 0.6715, 0.9991], ["Ga", 0.3369, 0.1714, 0.9986], ["Ga", 0.508, 0.5084, 0.9989], ["Ga", 0.6729, 0.8357, 0.998], ["Ga", 0.5016, 0.0014, 0.0082], ["Ga", 0.6713, 0.3352, 0.9979], ["Ga", 0.8342, 0.6665, 0.002], ["Ga", 0.8358, 0.1677, 0.0006], ["N", 0.1719, 0.67, 0.0145], ["N", 0.3349, 0.0033, 0.0143], ["N", 0.1705, 0.1699, 0.014], ["N", 0.3387, 0.5057, 0.0134], ["N", 0.5061, 0.8361, 0.0143], ["N", 0.5053, 0.3372, 0.0127], ["N", 0.6693, 0.6717, 0.0152], ["N", 0.8364, 0.0009, 0.0139], ["N", 0.6691, 0.1689, 0.0147], ["N", 0.8371, 0.4984, 0.0143], ["N", 0.0027, 0.8347, 0.0146], ["N", 0.0051, 0.3363, 0.0131], ["Ga", 0.1671, 0.6667, 0.0574], ["Ga", 0.3315, 0.0006, 0.0583], ["Ga", 0.167, 0.1674, 0.057], ["Ga", 0.334, 0.5003, 0.0569], ["Ga", 0.5009, 0.8313, 0.0582], ["Ga", 0.501, 0.3342, 0.0565], ["Ga", 0.6665, 0.6671, 0.0577], ["Ga", 0.8336, 0.9994, 0.0571], ["Ga", 0.669, 0.1693, 0.0585], ["Ga", 0.834, 0.4995, 0.0573], ["Ga", 0.0001, 0.8337, 0.0577], ["Ga", 0.0018, 0.3345, 0.0568], ["N", 0.0, 0.5, 0.0718], ["N", 0.1667, 0.8333, 0.0718], ["N", 0.0, 0.0, 0.0718], ["N", 0.1667, 0.3333, 0.0718], ["N", 0.3333, 0.6667, 0.0718], ["N", 0.3333, 0.1667, 0.0718], ["N", 0.5, 0.5, 0.0718], ["N", 0.6667, 0.8333, 0.0718], ["N", 0.5, 0.0, 0.0718], ["N", 0.6667, 0.3333, 0.0718], ["N", 0.8333, 0.6667, 0.0718], ["N", 0.8333, 0.1667, 0.0718], ["Ga", 0.0, 0.5, 0.1152], ["Ga", 0.1667, 0.8333, 0.1152], ["Ga", 0.0, 0.0, 0.1152], ["Ga", 0.1667, 0.3333, 0.1152], ["Ga", 0.3333, 0.6667, 0.1152], ["Ga", 0.3333, 0.1667, 0.1152], ["Ga", 0.5, 0.5, 0.1152], ["Ga", 0.6667, 0.8333, 0.1152], ["Ga", 0.5, 0.0, 0.1152], ["Ga", 0.6667, 0.3333, 0.1152], ["Ga", 0.8333, 0.6667, 0.1152], ["Ga", 0.8333, 0.1667, 0.1152], ["N", 0.1667, 0.6667, 0.1294], ["N", 0.3333, 1.0, 0.1294], ["N", 0.1667, 0.1667, 0.1294], ["N", 0.3333, 0.5, 0.1294], ["N", 0.5, 0.8333, 0.1294], ["N", 0.5, 0.3333, 0.1294], ["N", 0.6667, 0.6667, 0.1294], ["N", 0.8333, 1.0, 0.1294], ["N", 0.6667, 0.1667, 0.1294], ["N", 0.8333, 0.5, 0.1294], ["N", 0.0, 0.8333, 0.1294], ["N", 1.0, 0.3333, 0.1294], ["Ga", 0.1667, 0.6667, 0.1728], ["Ga", 0.3333, 1.0, 0.1728], ["Ga", 0.1667, 0.1667, 0.1728], ["Ga", 0.3333, 0.5, 0.1728], ["Ga", 0.5, 0.8333, 0.1728], ["Ga", 0.5, 0.3333, 0.1728], ["Ga", 0.6667, 0.6667, 0.1728], ["Ga", 0.8333, 1.0, 0.1728], ["Ga", 0.6667, 0.1667, 0.1728], ["Ga", 0.8333, 0.5, 0.1728], ["Ga", 0.0, 0.8333, 0.1728], ["Ga", 1.0, 0.3333, 0.1728], ["N", 0.0, 0.5, 0.187], ["N", 0.1667, 0.8333, 0.187], ["N", 0.0, 0.0, 0.187], ["N", 0.1667, 0.3333, 0.187], ["N", 0.3333, 0.6667, 0.187], ["N", 0.3333, 0.1667, 0.187], ["N", 0.5, 0.5, 0.187], ["N", 0.6667, 0.8333, 0.187], ["N", 0.5, 0.0, 0.187], ["N", 0.6667, 0.3333, 0.187], ["N", 0.8333, 0.6667, 0.187], ["N", 0.8333, 0.1667, 0.187], ["Ga", 0.0, 0.5, 0.2304], ["Ga", 0.1667, 0.8333, 0.2304], ["Ga", 0.0, 0.0, 0.2304], ["Ga", 0.1667, 0.3333, 0.2304], ["Ga", 0.3333, 0.6667, 0.2304], ["Ga", 0.3333, 0.1667, 0.2304], ["Ga", 0.5, 0.5, 0.2304], ["Ga", 0.6667, 0.8333, 0.2304], ["Ga", 0.5, 0.0, 0.2304], ["Ga", 0.6667, 0.3333, 0.2304], ["Ga", 0.8333, 0.6667, 0.2304], ["Ga", 0.8333, 0.1667, 0.2304], ["N", 0.1667, 0.6667, 0.2446], ["N", 0.3333, 1.0, 0.2446], ["N", 0.1667, 0.1667, 0.2446], ["N", 0.3333, 0.5, 0.2446], ["N", 0.5, 0.8333, 0.2446], ["N", 0.5, 0.3333, 0.2446], ["N", 0.6667, 0.6667, 0.2446], ["N", 0.8333, 1.0, 0.2446], ["N", 0.6667, 0.1667, 0.2446], ["N", 0.8333, 0.5, 0.2446], ["N", 0.0, 0.8333, 0.2446], ["N", 1.0, 0.3333, 0.2446], ["H", 0.3333, 1.0, 0.2672], ["H", 0.1667, 0.1667, 0.2672], ["H", 0.3333, 0.5, 0.2672], ["H", 0.5, 0.8333, 0.2672], ["H", 0.6667, 0.6667, 0.2672], ["H", 0.6667, 0.1667, 0.2672], ["H", 0.8333, 0.5, 0.2672], ["H", 0.0, 0.8333, 0.2672], ["H", 1.0, 0.3333, 0.2672], ["O", 0.547, 0.0075, 0.917], ["O", 0.6007, 0.7457, 0.8989], ["O", 0.1939, 0.5023, 0.7193], ["Sc", 0.4733, 0.0003, 0.759], ["Er", 0.3943, 0.9813, 0.881], ["Sc", 0.4258, 0.1736, 0.8121], ["O", 0.1807, 0.298, 0.8291], ["O", 0.5593, 0.1701, 0.7307], ["Sc", 0.689, 0.6225, 0.7498], ["O", 0.5571, 0.6782, 0.7192], ["O", 0.1845, 0.8918, 0.9006], ["O", 0.293, 0.8042, 0.8435], ["Er", 0.0758, 0.8754, 0.7432], ["Er", 0.2559, 0.2308, 0.8676], ["O", 0.9949, 0.0118, 0.7226], ["O", 0.4765, 0.3744, 0.8387], ["O", 0.6447, 0.3019, 0.6623], ["Sc", 0.2044, 0.8761, 0.809], ["Sc", 0.0405, 0.3403, 0.8089], ["O", 0.3318, 0.1648, 0.9578], ["O", 0.0152, 0.1816, 0.7783], ["O", 0.7912, 0.443, 0.8416], ["O", 0.4105, 0.1974, 0.8941], ["O", 0.1504, 0.7502, 0.7185], ["Sc", 0.1627, 0.133, 0.6887], ["O", 0.7597, 0.8277, 0.7685], ["O", 0.1434, 0.1408, 0.9074], ["Er", 0.0067, 0.1776, 0.9355], ["Er", 0.8325, 0.8528, 0.6907], ["Er", 0.7555, 0.3705, 0.7511], ["O", 0.523, 0.4825, 0.6637], ["O", 0.0019, 0.9982, 0.6626], ["O", 0.8437, 0.4263, 0.7054], ["Sc", 0.1889, 0.6997, 0.9357], ["O", 0.1898, 0.3408, 0.9573], ["O", 0.8256, 0.1574, 0.9601], ["Sc", 0.5923, 0.3331, 0.8749], ["Sc", 0.9972, 0.6453, 0.6882], ["Er", 0.6876, 0.1664, 0.6909], ["O", 0.315, 0.2606, 0.783], ["O", 0.6902, 0.3186, 0.9576], ["O", 0.0134, 0.0053, 0.9588], ["Sc", 0.8992, 0.3772, 0.8687], ["Sc", 0.3929, 0.2217, 0.7432], ["Er", 0.8472, 0.5132, 0.9335], ["O", 0.9406, 0.9894, 0.8364], ["O", 0.4151, 0.6221, 0.8363], ["O", 0.172, 0.3248, 0.6665], ["O", 0.8078, 0.6442, 0.9625], ["O", 0.6015, 0.2864, 0.789], ["O", 0.1492, 0.8144, 0.6626], ["O", 0.3353, 0.752, 0.9021], ["O", 0.8619, 0.2051, 0.663], ["Sc", 0.6882, 0.6753, 0.9328], ["Sc", 0.3067, 0.9439, 0.6875], ["O", 0.0357, 0.5615, 0.8951], ["O", 0.1328, 0.7111, 0.7795], ["Sc", 0.8218, 0.0405, 0.8612], ["O", 0.6602, 0.823, 0.9572], ["O", 0.3118, 0.0326, 0.7703], ["O", 0.0038, 0.7463, 0.828], ["O", 0.0339, 0.52, 0.6616], ["Sc", 0.2444, 0.6729, 0.7472], ["Sc", 0.9659, 0.5666, 0.8065], ["O", 0.9512, 0.2489, 0.7249], ["Sc", 0.592, 0.8278, 0.7503], ["Sc", 0.4606, 0.8187, 0.8202], ["Sc", 0.8672, 0.0653, 0.7463], ["Er", 0.3735, 0.4963, 0.6927], ["O", 0.5173, 0.5234, 0.9582], ["O", 0.1754, 0.8449, 0.9596], ["O", 0.322, 0.4457, 0.887], ["O", 0.8693, 0.7084, 0.7206], ["O", 0.7096, 0.6634, 0.8376], ["Sc", 0.3644, 0.4546, 0.8043], ["Sc", 0.6584, 0.4882, 0.8131], ["Sc", 0.0193, 0.3655, 0.6866], ["O", 0.2409, 0.0602, 0.8337], ["O", 0.4229, 0.8567, 0.7236], ["O", 0.8798, 0.2199, 0.8393], ["Sc", 0.5103, 0.8148, 0.9284], ["O", 0.5851, 0.4861, 0.9008], ["O", 0.3691, 0.6635, 0.665], ["O", 0.6796, 0.0427, 0.7686], ["O", 0.8969, 0.3719, 0.7862], ["O", 0.4237, 0.7705, 0.7759], ["O", 0.711, 0.9628, 0.7132], ["O", 0.6454, 0.9549, 0.8388], ["O", 0.0443, 0.9218, 0.7878], ["Sc", 0.8606, 0.8158, 0.8116], ["O", 0.4551, 0.9959, 0.805], ["O", 0.81, 0.5741, 0.7798], ["O", 0.2527, 0.0451, 0.7164], ["O", 0.8329, 0.6495, 0.6638], ["O", 0.8537, 0.6919, 0.9069], ["Er", 0.3793, 0.3554, 0.9303], ["O", 0.5482, 0.1635, 0.8487], ["Sc", 0.1461, 0.3339, 0.7465], ["Sc", 0.1213, 0.1135, 0.8043], ["Er", 0.6905, 0.157, 0.8129], ["Sc", 0.1727, 0.005, 0.9359], ["O", 0.3084, 0.1193, 0.6634], ["Er", 0.0075, 0.7367, 0.8763], ["Sc", 0.7123, 0.1818, 0.9291], ["O", 0.0645, 0.4969, 0.837], ["O", 0.2136, 0.4708, 0.7802], ["O", 0.0276, 0.5354, 0.9583], ["O", 0.6717, 0.831, 0.6601], ["O", 0.5473, 0.5404, 0.7837], ["O", 0.8679, 0.1754, 0.8977], ["Er", 0.2466, 0.5908, 0.8686], ["Sc", 0.6778, 0.4673, 0.6855], ["O", 0.2801, 0.2997, 0.7212], ["Sc", 0.5257, 0.8263, 0.6862], ["Sc", 0.5454, 0.5942, 0.8691], ["O", 0.5016, 0.9858, 0.6659], ["O", 0.3496, 0.7113, 0.9591], ["O", 0.5989, 0.4317, 0.7282], ["O", 0.7495, 0.3383, 0.8993]]}, "structure_after_r2scan": {"lattice_angstrom": [[9.567, 5.524, 0.0], [-9.567, 5.524, 0.0], [0.0, 0.0, 45.087]], "sites_fractional": [["Ga", 0.0012, 0.5002, 0.6216], ["Ga", 0.1624, 0.8285, 0.6225], ["Ga", 0.9981, 0.9969, 0.6222], ["Ga", 0.166, 0.3298, 0.6237], ["Ga", 0.3336, 0.6632, 0.624], ["Ga", 0.3305, 0.1601, 0.6239], ["Ga", 0.5001, 0.4956, 0.6232], ["Ga", 0.6655, 0.831, 0.6205], ["Ga", 0.4981, 0.9964, 0.6229], ["Ga", 0.6615, 0.3266, 0.6217], ["Ga", 0.8305, 0.6627, 0.6225], ["Ga", 0.8352, 0.1678, 0.6231], ["N", 0.1693, 0.6656, 0.6082], ["N", 0.3317, 0.995, 0.6087], ["N", 0.1658, 0.1645, 0.6088], ["N", 0.3328, 0.4964, 0.6094], ["N", 0.4971, 0.8308, 0.6082], ["N", 0.4952, 0.3274, 0.6082], ["N", 0.665, 0.6626, 0.608], ["N", 0.8333, 0.0009, 0.6081], ["N", 0.6652, 0.1616, 0.6085], ["N", 0.8307, 0.4955, 0.6085], ["N", 0.9967, 0.8294, 0.6081], ["N", 0.0022, 0.3331, 0.6084], ["Ga", 0.1678, 0.667, 0.565], ["Ga", 0.3333, 0.9996, 0.5652], ["Ga", 0.167, 0.1669, 0.5653], ["Ga", 0.3332, 0.4995, 0.5655], ["Ga", 0.4989, 0.833, 0.5649], ["Ga", 0.4988, 0.3324, 0.5651], ["Ga", 0.6664, 0.6656, 0.5647], ["Ga", 0.8338, 0.0008, 0.5649], ["Ga", 0.6665, 0.1657, 0.565], ["Ga", 0.833, 0.4996, 0.5649], ["Ga", 0.9995, 0.8328, 0.5649], ["Ga", 0.0007, 0.3333, 0.565], ["N", 0.0, 0.5, 0.5505], ["N", 0.1667, 0.8333, 0.5505], ["N", 0.0, 0.0, 0.5505], ["N", 0.1667, 0.3333, 0.5505], ["N", 0.3333, 0.6667, 0.5505], ["N", 0.3333, 0.1667, 0.5505], ["N", 0.5, 0.5, 0.5505], ["N", 0.6667, 0.8333, 0.5505], ["N", 0.5, 0.0, 0.5505], ["N", 0.6667, 0.3333, 0.5505], ["N", 0.8333, 0.6667, 0.5505], ["N", 0.8333, 0.1667, 0.5505], ["Ga", 0.0, 0.5, 0.5071], ["Ga", 0.1667, 0.8333, 0.5071], ["Ga", 0.0, 0.0, 0.5071], ["Ga", 0.1667, 0.3333, 0.5071], ["Ga", 0.3333, 0.6667, 0.5071], ["Ga", 0.3333, 0.1667, 0.5071], ["Ga", 0.5, 0.5, 0.5071], ["Ga", 0.6667, 0.8333, 0.5071], ["Ga", 0.5, 0.0, 0.5071], ["Ga", 0.6667, 0.3333, 0.5071], ["Ga", 0.8333, 0.6667, 0.5071], ["Ga", 0.8333, 0.1667, 0.5071], ["N", 0.1667, 0.6667, 0.4929], ["N", 0.3333, 1.0, 0.4929], ["N", 0.1667, 0.1667, 0.4929], ["N", 0.3333, 0.5, 0.4929], ["N", 0.5, 0.8333, 0.4929], ["N", 0.5, 0.3333, 0.4929], ["N", 0.6667, 0.6667, 0.4929], ["N", 0.8333, 1.0, 0.4929], ["N", 0.6667, 0.1667, 0.4929], ["N", 0.8333, 0.5, 0.4929], ["N", 0.0, 0.8333, 0.4929], ["N", 1.0, 0.3333, 0.4929], ["Ga", 0.1667, 0.6667, 0.4495], ["Ga", 0.3333, 1.0, 0.4495], ["Ga", 0.1667, 0.1667, 0.4495], ["Ga", 0.3333, 0.5, 0.4495], ["Ga", 0.5, 0.8333, 0.4495], ["Ga", 0.5, 0.3333, 0.4495], ["Ga", 0.6667, 0.6667, 0.4495], ["Ga", 0.8333, 1.0, 0.4495], ["Ga", 0.6667, 0.1667, 0.4495], ["Ga", 0.8333, 0.5, 0.4495], ["Ga", 0.0, 0.8333, 0.4495], ["Ga", 1.0, 0.3333, 0.4495], ["N", 0.0, 0.5, 0.4353], ["N", 0.1667, 0.8333, 0.4353], ["N", 0.0, 0.0, 0.4353], ["N", 0.1667, 0.3333, 0.4353], ["N", 0.3333, 0.6667, 0.4353], ["N", 0.3333, 0.1667, 0.4353], ["N", 0.5, 0.5, 0.4353], ["N", 0.6667, 0.8333, 0.4353], ["N", 0.5, 0.0, 0.4353], ["N", 0.6667, 0.3333, 0.4353], ["N", 0.8333, 0.6667, 0.4353], ["N", 0.8333, 0.1667, 0.4353], ["Ga", 0.0, 0.5, 0.3919], ["Ga", 0.1667, 0.8333, 0.3919], ["Ga", 0.0, 0.0, 0.3919], ["Ga", 0.1667, 0.3333, 0.3919], ["Ga", 0.3333, 0.6667, 0.3919], ["Ga", 0.3333, 0.1667, 0.3919], ["Ga", 0.5, 0.5, 0.3919], ["Ga", 0.6667, 0.8333, 0.3919], ["Ga", 0.5, 0.0, 0.3919], ["Ga", 0.6667, 0.3333, 0.3919], ["Ga", 0.8333, 0.6667, 0.3919], ["Ga", 0.8333, 0.1667, 0.3919], ["N", 0.1667, 0.6667, 0.3777], ["N", 0.3333, 1.0, 0.3777], ["N", 0.1667, 0.1667, 0.3777], ["N", 0.3333, 0.5, 0.3777], ["N", 0.5, 0.8333, 0.3777], ["N", 0.5, 0.3333, 0.3777], ["N", 0.6667, 0.6667, 0.3777], ["N", 0.8333, 1.0, 0.3777], ["N", 0.6667, 0.1667, 0.3777], ["N", 0.8333, 0.5, 0.3777], ["N", 0.0, 0.8333, 0.3777], ["N", 1.0, 0.3333, 0.3777], ["H", 0.3333, 1.0, 0.3551], ["H", 0.1667, 0.1667, 0.3551], ["H", 0.3333, 0.5, 0.3551], ["H", 0.5, 0.8333, 0.3551], ["H", 0.6667, 0.6667, 0.3551], ["H", 0.6667, 0.1667, 0.3551], ["H", 0.8333, 0.5, 0.3551], ["H", 0.0, 0.8333, 0.3551], ["H", 1.0, 0.3333, 0.3551], ["Ga", 0.003, 0.5064, 0.9986], ["Ga", 0.1646, 0.8355, 0.0004], ["Ga", 1.0, 0.0017, 0.9995], ["Ga", 0.17, 0.3383, 0.9977], ["Ga", 0.3343, 0.6727, 0.9987], ["Ga", 0.3339, 0.1731, 0.9983], ["Ga", 0.5034, 0.5077, 0.9983], ["Ga", 0.6682, 0.8351, 0.9975], ["Ga", 0.4989, 0.0019, 0.0079], ["Ga", 0.6689, 0.3364, 0.9979], ["Ga", 0.8297, 0.6667, 0.0011], ["Ga", 0.8315, 0.1676, 0.0002], ["N", 0.1687, 0.6712, 0.0143], ["N", 0.3327, 0.005, 0.0141], ["N", 0.1673, 0.1706, 0.0138], ["N", 0.3344, 0.5056, 0.0129], ["N", 0.5026, 0.8362, 0.0142], ["N", 0.5026, 0.3381, 0.0126], ["N", 0.6651, 0.6712, 0.0147], ["N", 0.8324, 0.0007, 0.0136], ["N", 0.6663, 0.1698, 0.0147], ["N", 0.8345, 0.5002, 0.0141], ["N", 0.9984, 0.8349, 0.0143], ["N", 0.0012, 0.3371, 0.0126], ["Ga", 0.1667, 0.6667, 0.0573], ["Ga", 0.3312, 0.001, 0.0582], ["Ga", 0.1666, 0.1675, 0.0569], ["Ga", 0.3334, 0.5003, 0.0565], ["Ga", 0.5007, 0.8314, 0.058], ["Ga", 0.5007, 0.3344, 0.0564], ["Ga", 0.666, 0.667, 0.0573], ["Ga", 0.833, 0.9993, 0.0569], ["Ga", 0.6687, 0.1694, 0.0583], ["Ga", 0.8338, 0.5, 0.0571], ["Ga", 0.9992, 0.8335, 0.0574], ["Ga", 0.0013, 0.3346, 0.0565], ["N", 0.0, 0.5, 0.0718], ["N", 0.1667, 0.8333, 0.0718], ["N", 0.0, 0.0, 0.0718], ["N", 0.1667, 0.3333, 0.0718], ["N", 0.3333, 0.6667, 0.0718], ["N", 0.3333, 0.1667, 0.0718], ["N", 0.5, 0.5, 0.0718], ["N", 0.6667, 0.8333, 0.0718], ["N", 0.5, 0.0, 0.0718], ["N", 0.6667, 0.3333, 0.0718], ["N", 0.8333, 0.6667, 0.0718], ["N", 0.8333, 0.1667, 0.0718], ["Ga", 0.0, 0.5, 0.1152], ["Ga", 0.1667, 0.8333, 0.1152], ["Ga", 0.0, 0.0, 0.1152], ["Ga", 0.1667, 0.3333, 0.1152], ["Ga", 0.3333, 0.6667, 0.1152], ["Ga", 0.3333, 0.1667, 0.1152], ["Ga", 0.5, 0.5, 0.1152], ["Ga", 0.6667, 0.8333, 0.1152], ["Ga", 0.5, 0.0, 0.1152], ["Ga", 0.6667, 0.3333, 0.1152], ["Ga", 0.8333, 0.6667, 0.1152], ["Ga", 0.8333, 0.1667, 0.1152], ["N", 0.1667, 0.6667, 0.1294], ["N", 0.3333, 1.0, 0.1294], ["N", 0.1667, 0.1667, 0.1294], ["N", 0.3333, 0.5, 0.1294], ["N", 0.5, 0.8333, 0.1294], ["N", 0.5, 0.3333, 0.1294], ["N", 0.6667, 0.6667, 0.1294], ["N", 0.8333, 1.0, 0.1294], ["N", 0.6667, 0.1667, 0.1294], ["N", 0.8333, 0.5, 0.1294], ["N", 0.0, 0.8333, 0.1294], ["N", 1.0, 0.3333, 0.1294], ["Ga", 0.1667, 0.6667, 0.1728], ["Ga", 0.3333, 1.0, 0.1728], ["Ga", 0.1667, 0.1667, 0.1728], ["Ga", 0.3333, 0.5, 0.1728], ["Ga", 0.5, 0.8333, 0.1728], ["Ga", 0.5, 0.3333, 0.1728], ["Ga", 0.6667, 0.6667, 0.1728], ["Ga", 0.8333, 1.0, 0.1728], ["Ga", 0.6667, 0.1667, 0.1728], ["Ga", 0.8333, 0.5, 0.1728], ["Ga", 0.0, 0.8333, 0.1728], ["Ga", 1.0, 0.3333, 0.1728], ["N", 0.0, 0.5, 0.187], ["N", 0.1667, 0.8333, 0.187], ["N", 0.0, 0.0, 0.187], ["N", 0.1667, 0.3333, 0.187], ["N", 0.3333, 0.6667, 0.187], ["N", 0.3333, 0.1667, 0.187], ["N", 0.5, 0.5, 0.187], ["N", 0.6667, 0.8333, 0.187], ["N", 0.5, 0.0, 0.187], ["N", 0.6667, 0.3333, 0.187], ["N", 0.8333, 0.6667, 0.187], ["N", 0.8333, 0.1667, 0.187], ["Ga", 0.0, 0.5, 0.2304], ["Ga", 0.1667, 0.8333, 0.2304], ["Ga", 0.0, 0.0, 0.2304], ["Ga", 0.1667, 0.3333, 0.2304], ["Ga", 0.3333, 0.6667, 0.2304], ["Ga", 0.3333, 0.1667, 0.2304], ["Ga", 0.5, 0.5, 0.2304], ["Ga", 0.6667, 0.8333, 0.2304], ["Ga", 0.5, 0.0, 0.2304], ["Ga", 0.6667, 0.3333, 0.2304], ["Ga", 0.8333, 0.6667, 0.2304], ["Ga", 0.8333, 0.1667, 0.2304], ["N", 0.1667, 0.6667, 0.2446], ["N", 0.3333, 1.0, 0.2446], ["N", 0.1667, 0.1667, 0.2446], ["N", 0.3333, 0.5, 0.2446], ["N", 0.5, 0.8333, 0.2446], ["N", 0.5, 0.3333, 0.2446], ["N", 0.6667, 0.6667, 0.2446], ["N", 0.8333, 1.0, 0.2446], ["N", 0.6667, 0.1667, 0.2446], ["N", 0.8333, 0.5, 0.2446], ["N", 0.0, 0.8333, 0.2446], ["N", 1.0, 0.3333, 0.2446], ["H", 0.3333, 1.0, 0.2672], ["H", 0.1667, 0.1667, 0.2672], ["H", 0.3333, 0.5, 0.2672], ["H", 0.5, 0.8333, 0.2672], ["H", 0.6667, 0.6667, 0.2672], ["H", 0.6667, 0.1667, 0.2672], ["H", 0.8333, 0.5, 0.2672], ["H", 0.0, 0.8333, 0.2672], ["H", 1.0, 0.3333, 0.2672], ["O", 0.5326, 0.0095, 0.9162], ["O", 0.5921, 0.75, 0.8983], ["O", 0.1794, 0.5003, 0.7194], ["Sc", 0.4485, 0.0013, 0.7586], ["Er", 0.3808, 0.9832, 0.8809], ["Sc", 0.3965, 0.1712, 0.812], ["O", 0.1523, 0.298, 0.8299], ["O", 0.5412, 0.1723, 0.7303], ["Sc", 0.6653, 0.6245, 0.7497], ["O", 0.532, 0.679, 0.7197], ["O", 0.1747, 0.8905, 0.9014], ["O", 0.2657, 0.8054, 0.8447], ["Er", 0.056, 0.8794, 0.7433], ["Er", 0.2386, 0.2355, 0.8672], ["O", 0.9784, 0.0155, 0.7234], ["O", 0.4478, 0.372, 0.8383], ["O", 0.6358, 0.3058, 0.6623], ["Sc", 0.1755, 0.8754, 0.8094], ["Sc", 0.0118, 0.3406, 0.8085], ["O", 0.3244, 0.1721, 0.9575], ["O", 0.9889, 0.1832, 0.7788], ["O", 0.7605, 0.4381, 0.8411], ["O", 0.39, 0.1978, 0.8939], ["O", 0.1253, 0.7459, 0.7207], ["Sc", 0.1539, 0.1342, 0.6884], ["O", 0.7333, 0.8264, 0.7696], ["O", 0.1292, 0.1421, 0.9069], ["Er", 0.9932, 0.1744, 0.9351], ["Er", 0.8221, 0.8611, 0.6914], ["Er", 0.7281, 0.3715, 0.7513], ["O", 0.508, 0.484, 0.6642], ["O", 0.9919, 0.995, 0.663], ["O", 0.821, 0.4283, 0.7066], ["Sc", 0.181, 0.7079, 0.9355], ["O", 0.1755, 0.3369, 0.9566], ["O", 0.8146, 0.1539, 0.9598], ["Sc", 0.5723, 0.3347, 0.8749], ["Sc", 0.9835, 0.6448, 0.6886], ["Er", 0.6745, 0.1735, 0.6911], ["O", 0.2811, 0.2613, 0.7822], ["O", 0.6897, 0.3233, 0.9577], ["O", 0.0059, 0.0093, 0.9586], ["Sc", 0.8757, 0.3801, 0.8674], ["Sc", 0.3734, 0.2258, 0.744], ["Er", 0.84, 0.5141, 0.933], ["O", 0.9082, 0.9897, 0.835], ["O", 0.3871, 0.6228, 0.8364], ["O", 0.1628, 0.3255, 0.6664], ["O", 0.7962, 0.6409, 0.9617], ["O", 0.5697, 0.284, 0.7879], ["O", 0.1445, 0.8119, 0.6634], ["O", 0.3237, 0.7503, 0.9012], ["O", 0.8467, 0.2027, 0.6637], ["Sc", 0.6738, 0.6698, 0.9318], ["Sc", 0.2986, 0.9457, 0.6888], ["O", 0.0205, 0.5638, 0.8948], ["O", 0.1082, 0.7094, 0.7808], ["Sc", 0.7939, 0.0417, 0.8611], ["O", 0.6478, 0.8189, 0.9567], ["O", 0.2874, 0.0357, 0.7707], ["O", 0.9764, 0.7453, 0.8291], ["O", 0.0174, 0.5161, 0.6624], ["Sc", 0.2189, 0.6674, 0.7484], ["Sc", 0.9383, 0.567, 0.8065], ["O", 0.9345, 0.2506, 0.7249], ["Sc", 0.5702, 0.8309, 0.751], ["Sc", 0.4313, 0.8197, 0.8204], ["Sc", 0.8461, 0.0678, 0.7464], ["Er", 0.36, 0.4986, 0.6933], ["O", 0.5034, 0.5175, 0.9576], ["O", 0.1699, 0.853, 0.9599], ["O", 0.3018, 0.447, 0.8867], ["O", 0.848, 0.7152, 0.7212], ["O", 0.6785, 0.66, 0.8365], ["Sc", 0.3364, 0.4544, 0.8047], ["Sc", 0.6286, 0.4853, 0.8126], ["Sc", 0.0101, 0.3627, 0.6865], ["O", 0.2124, 0.0626, 0.834], ["O", 0.4035, 0.8642, 0.7224], ["O", 0.8489, 0.2201, 0.839], ["Sc", 0.4997, 0.8166, 0.9276], ["O", 0.5626, 0.4869, 0.9001], ["O", 0.359, 0.6623, 0.665], ["O", 0.6538, 0.0426, 0.7691], ["O", 0.8644, 0.3694, 0.7866], ["O", 0.3984, 0.7736, 0.7754], ["O", 0.6942, 0.9619, 0.7137], ["O", 0.6124, 0.9581, 0.8401], ["O", 0.0199, 0.9204, 0.7878], ["Sc", 0.8338, 0.8132, 0.8115], ["O", 0.4273, 0.9949, 0.805], ["O", 0.7823, 0.5727, 0.7798], ["O", 0.2342, 0.0425, 0.7167], ["O", 0.8229, 0.6512, 0.6642], ["O", 0.841, 0.6852, 0.9059], ["Er", 0.3614, 0.3556, 0.9295], ["O", 0.5204, 0.1632, 0.848], ["Sc", 0.1297, 0.331, 0.7471], ["Sc", 0.0893, 0.1115, 0.8053], ["Er", 0.6605, 0.1569, 0.8127], ["Sc", 0.1665, 0.0115, 0.9355], ["O", 0.3006, 0.1197, 0.6638], ["Er", 0.0006, 0.7391, 0.8767], ["Sc", 0.7018, 0.1824, 0.9286], ["O", 0.0395, 0.4993, 0.8369], ["O", 0.1861, 0.4721, 0.7801], ["O", 0.0199, 0.5424, 0.9579], ["O", 0.6626, 0.8335, 0.6607], ["O", 0.5177, 0.5365, 0.7831], ["O", 0.8505, 0.1722, 0.8981], ["Er", 0.2226, 0.5887, 0.8687], ["Sc", 0.6641, 0.4705, 0.6859], ["O", 0.2642, 0.3001, 0.7206], ["Sc", 0.514, 0.8281, 0.6864], ["Sc", 0.5214, 0.5959, 0.8687], ["O", 0.4949, 0.9909, 0.6661], ["O", 0.341, 0.7173, 0.959], ["O", 0.5777, 0.434, 0.7282], ["O", 0.7309, 0.3396, 0.8991]]}, "definitions": "The barrier for holes is the channel's valence edge less the insulator's, and that for electrons is the insulator's conduction edge less the channel's. By our own rule, the glass's valence edge passes over one filled level for every 20 anions, which in oxides usually puts it 0.2 to 0.7 eV under the highest, and with nitrogen can put it further. Its conduction edge passes over up to as many empty levels that are spread over fewer than ten atoms.", "run_times": ["r²SCAN and HSE06 on the channel's crystal in our DFT code (4 atoms): 11 s on 16 vCPUs (Intel Xeon).", "melt, quench and vibrations of the glass with PET-MAD, 6 runs (100 atoms): 2,202 to 2,689 s each on 4 vCPUs (AMD EPYC).", "r²SCAN relaxation of the glass in our DFT code, 6 runs (100 atoms): 95 to 447 s each on 16 vCPUs (AMD EPYC, Intel Xeon).", "levels of the glass in our DFT code, once with HSE06 and twice with dielectric-dependent PBE0, 6 runs (100 atoms): 239 to 318 s each on 16 vCPUs (AMD EPYC).", "melt and quench of the insulator on the channel with PET-MAD, 10 runs (287 atoms): 1,365 to 4,571 s each on 16 vCPUs (AMD EPYC).", "r²SCAN relaxation of the stack in our DFT code, 10 runs (377 atoms): 403 to 1,712 s each on 16 vCPUs (AMD EPYC, Intel Xeon)."]}